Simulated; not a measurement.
{"material": "amorphous Al₂Sn₂O₇ on 3C-SiC", "family": "amorphous insulators on silicon, germanium and other cubic channels", "design": {"channel": "3C-SiC", "host": "Sn", "guest": "Al", "share": 0.5, "nitrogen": 0}, "what": "one cell of amorphous Al₂Sn₂O₇", "formula": "Al22Sn22O77", "method": "Quenched from the melt with the learned potential PET-MAD, which also gave the vibrations, and relaxed with its cell in r²SCAN (our DFT code). The gap with vibrations is from one snapshot, so its difference from the gap at rest is noisy. A gap is at Γ. It passes over one filled level for every 20 anions, and up to as many empty ones that are spread over fewer than ten atoms. The optical permittivity is from r²SCAN in VASP.", "check_against_measurements": {"summary": "This method failed its check, against internal photoemission from one group on 12 channels and photoemission from seven groups on silicon. Between channels, a change in the insulator's conduction edge over the channel's valence edge was 0.68 eV off (root mean square), where 0.5 was allowed and predicting no change gives 0.70. A change of insulator was 0.69 eV off for electrons, against 0.64, and 0.87 for holes, against 0.92. Without silica, both were about twice as far off as predicting no change. Against internal photoemission, the conduction edges of insulators other than silica lay 0.5 eV too low on silicon, on average, and 0.5 eV too high on germanium. Barriers for holes were 0.7 eV too high on average, and Al₂O₃'s and HfO₂'s on silicon 0.9 to 2.3 eV too high. Nine of the alloy channels weren't compared, SiGe among them. The channel's gap, which the barrier for electrons subtracts, is unchecked, as are the density, the permittivity and the bonds.", "properties": {}}, "caveats": ["By our own rule, a cell is partly crystallised if its cations' strongest Bragg peak is over half a perfect crystal's. Glassy ones have 0.15 to 0.4 of it, and some lie between.", "The hybrid's gaps of these glasses can miss those of real films by about 2 eV either way. Silica's is 9.9 eV against a measured 8.9 (Afanas'ev and Stesmans, 2000)."], "quench_ps": 14.4, "partly_crystallised": false, "density_g_cm3": 4.901, "optical_permittivity_zz": 3.436, "gap_ev": {"r2scan": 2.445, "hse06": 3.529, "dielectric_dependent_pbe0": 4.676, "dielectric_dependent_pbe0_with_vibrations": 4.549}, "cations": {"Al": {"anions_around": 4.727, "median_bond_angstrom": 1.823}, "Sn": {"anions_around": 5.682, "median_bond_angstrom": 2.058}}, "largest_force_left_ev_angstrom": 0.021, "structure_from_learned_potential": {"lattice_angstrom": [[11.488, 0.0, 0.0], [0.0, 11.488, 0.0], [0.0, 0.0, 11.488]], "sites_fractional": [["O", 0.3776, 0.3135, 0.5376], ["O", 0.6446, 0.0681, 0.087], ["O", 0.1562, 0.8761, 0.5936], ["Sn", 0.1806, 0.4386, 0.0907], ["Sn", 0.0276, 0.9798, 0.522], ["Sn", 0.3542, 0.1468, 0.4719], ["Al", 0.6058, 0.8401, 0.7204], ["O", 0.2046, 0.6694, 0.7476], ["O", 0.4605, 0.2253, 0.1046], ["O", 0.5784, 0.5576, 0.995], ["Sn", 0.8994, 0.2042, 0.6136], ["Al", 0.4042, 0.7804, 0.8778], ["O", 0.8641, 0.0314, 0.8894], ["Sn", 0.3614, 0.5866, 0.3164], ["O", 0.888, 0.6845, 0.1127], ["O", 0.9423, 0.8134, 0.5359], ["Al", 0.0678, 0.2371, 0.3506], ["O", 0.3639, 0.4113, 0.058], ["Al", 0.8962, 0.4741, 0.7244], ["O", 0.6336, 0.9457, 0.8673], ["O", 0.6628, 0.998, 0.3564], ["Al", 0.5777, 0.6216, 0.1342], ["Al", 0.7685, 0.7526, 0.1832], ["O", 0.251, 0.5336, 0.459], ["Al", 0.929, 0.7547, 0.3926], ["O", 0.5443, 0.7342, 0.8134], ["Al", 0.6306, 0.2001, 0.6062], ["O", 0.1752, 0.4483, 0.6621], ["O", 0.5133, 0.5841, 0.4181], ["O", 0.5445, 0.4792, 0.2134], ["O", 0.6509, 0.7604, 0.079], ["O", 0.4069, 0.5283, 0.6429], ["Al", 0.4341, 0.5067, 0.9554], ["O", 0.5956, 0.2511, 0.2786], ["O", 0.022, 0.2376, 0.7662], ["O", 0.9584, 0.0397, 0.6777], ["O", 0.2076, 0.5728, 0.2039], ["Al", 0.208, 0.6487, 0.9065], ["O", 0.1991, 0.4964, 0.9225], ["O", 0.7475, 0.1407, 0.7009], ["O", 0.3215, 0.7614, 0.3252], ["O", 0.1302, 0.0071, 0.8481], ["Al", 0.281, 0.3838, 0.4407], ["Sn", 0.0948, 0.9481, 0.2497], ["Sn", 0.591, 0.9143, 0.0344], ["Sn", 0.0428, 0.6389, 0.1927], ["O", 0.9863, 0.4756, 0.8446], ["Sn", 0.3402, 0.2288, 0.9784], ["O", 0.4357, 0.6732, 0.1723], ["O", 0.9409, 0.3302, 0.3642], ["O", 0.3845, 0.1489, 0.3044], ["O", 0.4029, 0.9587, 0.4504], ["Sn", 0.1712, 0.8467, 0.7597], ["O", 0.2929, 0.0867, 0.6219], ["Sn", 0.2831, 0.8415, 0.4733], ["Al", 0.2598, 0.5762, 0.6224], ["Sn", 0.53, 0.0972, 0.2236], ["O", 0.2438, 0.8909, 0.1578], ["O", 0.3148, 0.302, 0.8128], ["O", 0.7993, 0.8019, 0.3298], ["O", 0.3655, 0.0695, 0.9065], ["O", 0.7497, 0.4533, 0.767], ["O", 0.0554, 0.7789, 0.2951], ["Sn", 0.9387, 0.6023, 0.9625], ["Al", 0.7123, 0.4653, 0.6053], ["O", 0.8923, 0.596, 0.6336], ["O", 0.6875, 0.634, 0.2417], ["O", 0.3453, 0.71, 0.5642], ["O", 0.0379, 0.95, 0.0828], ["O", 0.9459, 0.9587, 0.364], ["O", 0.4302, 0.8535, 0.0109], ["Sn", 0.4468, 0.3628, 0.6919], ["O", 0.7433, 0.5058, 0.4588], ["O", 0.0657, 0.1221, 0.2423], ["O", 0.4955, 0.9264, 0.2026], ["Sn", 0.8861, 0.7515, 0.696], ["Al", 0.8025, 0.9611, 0.3003], ["O", 0.3605, 0.8803, 0.7577], ["O", 0.0078, 0.7995, 0.8014], ["Al", 0.6427, 0.5206, 0.3337], ["O", 0.6075, 0.3535, 0.6025], ["O", 0.0091, 0.1518, 0.4851], ["O", 0.8758, 0.3748, 0.6095], ["O", 0.2368, 0.8116, 0.9199], ["O", 0.8064, 0.9103, 0.1491], ["Al", 0.8707, 0.4691, 0.3726], ["Al", 0.4978, 0.6411, 0.5657], ["O", 0.0051, 0.4914, 0.096], ["Sn", 0.8773, 0.0451, 0.068], ["Al", 0.0023, 0.0977, 0.8377], ["Al", 0.1041, 0.1977, 0.1072], ["Al", 0.7516, 0.0097, 0.7864], ["O", 0.9889, 0.1629, 0.0056], ["O", 0.1284, 0.3174, 0.2033], ["O", 0.3584, 0.4055, 0.3052], ["Sn", 0.6402, 0.5761, 0.8281], ["Al", 0.3825, 0.8217, 0.1802], ["O", 0.0894, 0.6782, 0.0078], ["O", 0.6266, 0.5918, 0.6487], ["Sn", 0.2104, 0.9654, 0.0017], ["O", 0.3634, 0.6383, 0.9252], ["O", 0.5127, 0.1988, 0.7262], ["O", 0.5357, 0.1283, 0.5053], ["O", 0.5066, 0.4458, 0.8343], ["O", 0.7617, 0.4166, 0.2717], ["Al", 0.4692, 0.3459, 0.2084], ["Sn", 0.7678, 0.2511, 0.3248], ["O", 0.7594, 0.1994, 0.4921], ["O", 0.8069, 0.6619, 0.8595], ["O", 0.201, 0.256, 0.4239], ["Sn", 0.5681, 0.952, 0.4924], ["O", 0.5627, 0.9809, 0.6699], ["O", 0.1642, 0.2921, 0.981], ["Sn", 0.1424, 0.3689, 0.8099], ["Sn", 0.4132, 0.0536, 0.74], ["O", 0.2354, 0.1173, 0.0797], ["O", 0.9483, 0.5995, 0.349], ["O", 0.7599, 0.8699, 0.7057], ["O", 0.826, 0.114, 0.2331], ["O", 0.1731, 0.9671, 0.4048], ["O", 0.5722, 0.7904, 0.5676]]}, "structure_after_r2scan": {"lattice_angstrom": [[11.402, 0.158, 0.339], [0.158, 11.572, 0.155], [0.339, 0.155, 11.408]], "sites_fractional": [["O", 0.3775, 0.3243, 0.542], ["O", 0.6644, 0.06, 0.0723], ["O", 0.1604, 0.8953, 0.6011], ["Sn", 0.1782, 0.4368, 0.0928], ["Sn", 0.0199, 0.9709, 0.5202], ["Sn", 0.3584, 0.1629, 0.4749], ["Al", 0.6155, 0.8445, 0.7196], ["O", 0.1963, 0.676, 0.748], ["O", 0.473, 0.2259, 0.0991], ["O", 0.5774, 0.5573, 0.9937], ["Sn", 0.8966, 0.1992, 0.6123], ["Al", 0.4012, 0.7807, 0.8764], ["O", 0.8727, 0.039, 0.8897], ["Sn", 0.3623, 0.588, 0.3169], ["O", 0.8804, 0.6784, 0.1132], ["O", 0.9623, 0.7972, 0.5311], ["Al", 0.0752, 0.2354, 0.3553], ["O", 0.3579, 0.4064, 0.0555], ["Al", 0.899, 0.4642, 0.7226], ["O", 0.6566, 0.9373, 0.8561], ["O", 0.6504, 0.9911, 0.3457], ["Al", 0.5797, 0.6185, 0.1328], ["Al", 0.7628, 0.7522, 0.1893], ["O", 0.2461, 0.5472, 0.4649], ["Al", 0.9275, 0.7426, 0.3938], ["O", 0.5473, 0.7376, 0.8117], ["Al", 0.6296, 0.1952, 0.6087], ["O", 0.1776, 0.4508, 0.6615], ["O", 0.5112, 0.5832, 0.4195], ["O", 0.5426, 0.4717, 0.2179], ["O", 0.6516, 0.7617, 0.0809], ["O", 0.4051, 0.534, 0.6479], ["Al", 0.4342, 0.5066, 0.9592], ["O", 0.6105, 0.2465, 0.2688], ["O", 0.0242, 0.2371, 0.7669], ["O", 0.9326, 0.027, 0.6694], ["O", 0.2041, 0.5741, 0.1969], ["Al", 0.2057, 0.6476, 0.9038], ["O", 0.1947, 0.4968, 0.9202], ["O", 0.7439, 0.1407, 0.7044], ["O", 0.3266, 0.765, 0.3252], ["O", 0.1329, 0.0175, 0.8526], ["Al", 0.2703, 0.3952, 0.4575], ["Sn", 0.0851, 0.9475, 0.2465], ["Sn", 0.5945, 0.9122, 0.0207], ["Sn", 0.0398, 0.642, 0.1833], ["O", 0.9802, 0.4655, 0.8473], ["Sn", 0.3446, 0.2307, 0.9842], ["O", 0.4351, 0.6731, 0.1676], ["O", 0.9416, 0.3245, 0.3654], ["O", 0.4033, 0.1801, 0.3047], ["O", 0.3966, 0.9707, 0.4437], ["Sn", 0.1657, 0.8558, 0.7671], ["O", 0.2918, 0.0985, 0.6257], ["Sn", 0.2828, 0.8474, 0.4718], ["Al", 0.2587, 0.5849, 0.6252], ["Sn", 0.5447, 0.0975, 0.2168], ["O", 0.2432, 0.8919, 0.1563], ["O", 0.316, 0.302, 0.8166], ["O", 0.7944, 0.7935, 0.3397], ["O", 0.3698, 0.0695, 0.912], ["O", 0.7489, 0.451, 0.7656], ["O", 0.0451, 0.7788, 0.2839], ["Sn", 0.9323, 0.5921, 0.9655], ["Al", 0.7142, 0.4588, 0.6047], ["O", 0.9065, 0.588, 0.6325], ["O", 0.6814, 0.6311, 0.2423], ["O", 0.3465, 0.7171, 0.5648], ["O", 0.0378, 0.9596, 0.0807], ["O", 0.9342, 0.9593, 0.3703], ["O", 0.432, 0.8522, 0.0053], ["Sn", 0.4473, 0.3673, 0.6948], ["O", 0.7433, 0.5009, 0.4558], ["O", 0.0651, 0.122, 0.2505], ["O", 0.4906, 0.9384, 0.1853], ["Sn", 0.8972, 0.7405, 0.6955], ["Al", 0.7988, 0.9522, 0.3046], ["O", 0.3564, 0.8859, 0.7597], ["O", 0.9979, 0.8142, 0.7997], ["Al", 0.6404, 0.5143, 0.3342], ["O", 0.61, 0.3501, 0.6031], ["O", 0.0179, 0.1458, 0.4896], ["O", 0.876, 0.3691, 0.6078], ["O", 0.2323, 0.812, 0.9244], ["O", 0.8117, 0.9024, 0.1561], ["Al", 0.8723, 0.4646, 0.3654], ["Al", 0.4994, 0.6451, 0.5655], ["O", 0.0019, 0.4883, 0.1008], ["Sn", 0.8599, 0.0455, 0.0676], ["Al", 0.0082, 0.1169, 0.8654], ["Al", 0.0976, 0.1987, 0.1126], ["Al", 0.7867, 0.0014, 0.7697], ["O", 0.9792, 0.1699, 0.0173], ["O", 0.1307, 0.3134, 0.2081], ["O", 0.3508, 0.4116, 0.314], ["Sn", 0.6392, 0.5767, 0.8234], ["Al", 0.3837, 0.8242, 0.1756], ["O", 0.0775, 0.6773, 0.9979], ["O", 0.6272, 0.5887, 0.6448], ["Sn", 0.2191, 0.9712, 0.0008], ["O", 0.3609, 0.6373, 0.9227], ["O", 0.5081, 0.1989, 0.7278], ["O", 0.5362, 0.1304, 0.506], ["O", 0.5076, 0.446, 0.8354], ["O", 0.7664, 0.4144, 0.2675], ["Al", 0.4684, 0.3328, 0.2271], ["Sn", 0.7764, 0.249, 0.3231], ["O", 0.7614, 0.1927, 0.4907], ["O", 0.8076, 0.6554, 0.858], ["O", 0.2006, 0.2649, 0.4339], ["Sn", 0.5589, 0.9532, 0.4935], ["O", 0.5596, 0.9807, 0.6687], ["O", 0.1583, 0.2925, 0.9837], ["Sn", 0.1427, 0.3687, 0.8132], ["Sn", 0.4083, 0.0573, 0.7396], ["O", 0.2348, 0.1203, 0.0838], ["O", 0.9504, 0.5931, 0.3456], ["O", 0.7699, 0.8618, 0.688], ["O", 0.8223, 0.1077, 0.2336], ["O", 0.163, 0.9544, 0.3975], ["O", 0.573, 0.7924, 0.5663]]}, "run_times": ["r²SCAN and HSE06 on the channel's crystal in our DFT code (8 atoms): 9 s on 16 vCPUs (AMD EPYC).", "melt, quench and vibrations of the glass with PET-MAD, 6 runs (121 atoms): 2,527 to 3,013 s each on 4 vCPUs (AMD EPYC).", "r²SCAN relaxation of the glass in our DFT code, 6 runs (121 atoms): 102 to 208 s each on 16 vCPUs (AMD EPYC, Intel Xeon).", "levels of the glass in our DFT code, once with HSE06 and twice with dielectric-dependent PBE0, 6 runs (121 atoms): 276 to 430 s each on 16 vCPUs (AMD EPYC, Intel Xeon).", "melt and quench of the insulator on the channel with PET-MAD, 10 runs (238 atoms): 495 to 1,336 s each on 16 vCPUs (AMD EPYC, Intel Xeon).", "r²SCAN relaxation of the stack in our DFT code, 10 runs (238 atoms): 74 to 360 s each on 16 vCPUs (AMD EPYC, Intel Xeon)."]}